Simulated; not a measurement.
{"material": "ScAu on SiGe(001)", "family": "metallic compounds on silicon and germanium", "design": {"semiconductor": "SiGe", "face": "(001)", "contact": "ScAu"}, "name": "ScAu on SiGe(001)", "semiconductor": "SiGe", "semiconductor_face": "(001)", "contact": "ScAu", "contact_structure": "relaxed from COD 1510291", "contact_space_group": "Pm-3m", "spin": "none, so any magnetic order is left out", "terminating_element": null, "segregated_element": null, "method": "Periodic cells of alternating semiconductor and contact, each with two interfaces and its own orientation of the contact, which takes the strain. The learned potential PET-MAD chose each cell's endings and arrangement. Our DFT code then relaxed all but the semiconductor's middle in r²SCAN (PAW, 480 eV). A barrier joins r²SCAN's Fermi level to the bulk's HSE06 band edges through the electrostatic potential in that middle, with spin–orbit coupling in the valence edge. It and the interface energy are means of the cell's two interfaces. The interface energy is against the bulk semiconductor and the strained contact, whose strain energy is the learned potential's, at the chemical potentials given, which are in the middle of any range that is left free, and against the pure element for any added atoms. That with no reservoir has each cell at the potentials that favour it least, of those that the two crystals allow. A relaxation has settled once its forces are under 0.12 eV/Å and the next step promises under 0.03 eV, or once they are under 0.35 eV/Å and two steps have gained under 0.03 eV.", "check_against_measurements": {"summary": "This method failed its comparison with measurements on such contacts. Against published barriers of 12 compound contacts on Si and Ge, half of them sputtered nitrides and most with one reading, it was 0.30 eV off (root mean square). The difference between two contacts was 0.36 eV off, which is worse than the 0.26 eV of predicting none, and had the right sign in only 7 of 18 pairs that differ by 0.2 eV or more. Three of the nitrides, including the worst miss, had an amorphous layer at the interface, which the calculation lacks, but it fails without them too. SiGe and interface energies are unchecked. So these values are this method's, and aren't known to be a real contact's.", "properties": {}}, "notes": ["every interface is clean and at 0 K; the search lets the outer 3 to 4 Å of each crystal mix, which for a reactive metal can take up most or all of the contact, as that may be only 11 Å thick", "the search is short and can miss the lowest arrangement, and the barriers have no image lowering or band bending", "the k-mesh is shifted to leave out the zone's centre, so states at a band's very edge aren't sampled; a negative barrier means that the Fermi level lies in the band, and its size is rough", "VASP supplied the band edges' small steps from the k-mesh to the true extrema, and the spin–orbit shift", "SiGe is an ordered crystal, which stands for the alloy with equal parts"], "caution": "Some of these results are doubtful; see the notes after them.", "electron_barrier_eV": 0.21, "hole_barrier_eV": 0.82, "hse06_band_gap_eV": 1.03, "interface_energy_J_per_m2": 0.27, "interface_energy_with_no_reservoir_J_per_m2": 0.85, "values_are": "means over the cells", "cells_without_a_result": 0, "barrier_standard_error_eV": 0.14, "barrier_standard_error_is": "from the 0.14 eV by which such a contact's cells usually scatter", "chemical_potentials_against_the_elements_eV": {"Si": 0.01, "Ge": 0.01, "Sc": -0.88, "Au": -0.88}, "cells": [{"contact_face": "(100)", "contact_strains_percent": [3.6, 3.6], "area_angstrom2": 61.5, "formula": "Au20Ge36Sc25Si36", "electron_barrier_eV": 0.21, "hole_barrier_eV": 0.82, "interface_energy_J_per_m2": 0.27, "k_mesh": [4, 4, 1], "largest_force_eV_per_angstrom": 0.055, "relaxation_settled": true, "thickest_mixed_layer_angstrom": 3.1, "contact_atoms": 45, "contact_atoms_over_3.6_angstrom_from_the_semiconductors": 21, "structure_from_the_learned_potential": {"lattice_angstrom": [[7.841, 0.0, 0.0], [0.0, 7.841, 0.0], [0.199, -0.439, 39.256]], "species": ["Sc", "Sc", "Sc", "Sc", "Sc", "Au", "Au", "Au", "Au", "Au", "Si", "Si", "Sc", "Sc", "Si", "Si", "Sc", "Sc", "Sc", "Sc", "Ge", "Ge", "Ge", "Ge", "Si", "Si", "Si", "Si", "Ge", "Ge", "Ge", "Ge", "Si", "Si", "Si", "Si", "Ge", "Ge", "Ge", "Ge", "Si", "Si", "Si", "Si", "Ge", "Ge", "Ge", "Ge", "Si", "Si", "Si", "Si", "Ge", "Ge", "Ge", "Ge", "Si", "Si", "Si", "Si", "Ge", "Ge", "Ge", "Ge", "Si", "Si", "Si", "Si", "Ge", "Ge", "Ge", "Ge", "Si", "Si", "Si", "Si", "Ge", "Ge", "Ge", "Ge", "Si", "Si", "Si", "Si", "Ge", "Ge", "Sc", "Sc", "Sc", "Sc", "Ge", "Ge", "Au", "Au", "Au", "Au", "Au", "Sc", "Sc", "Sc", "Sc", "Sc", "Au", "Au", "Au", "Au", "Au", "Sc", "Sc", "Sc", "Sc", "Sc", "Au", "Au", "Au", "Au", "Au"], "cartesian_positions_angstrom": [[4.556, 2.922, -16.714], [1.381, 1.5, -16.71], [3.058, 6.098, -16.58], [0.005, 4.613, -16.511], [6.184, 7.686, -16.388], [5.269, 5.02, -15.228], [3.454, 0.75, -15.182], [0.893, 6.973, -15.143], [7.03, 2.379, -15.118], [2.329, 4.755, -14.04], [1.635, 2.357, -13.92], [5.176, 7.34, -13.814], [4.635, 2.526, -13.337], [7.306, 5.295, -13.271], [4.407, 5.31, -12.681], [7.377, 2.425, -12.566], [2.543, 7.565, -12.529], [1.881, 3.734, -11.374], [5.925, 7.817, -11.325], [5.929, 3.922, -10.801], [0.149, 5.96, -10.718], [3.914, 1.862, -10.695], [3.899, 6.04, -10.374], [0.027, 1.629, -10.309], [2.072, 1.922, -9.092], [1.914, 5.886, -9.081], [5.982, 5.973, -9.041], [5.806, 1.905, -9.007], [1.957, 3.907, -7.677], [5.872, 3.942, -7.647], [1.975, 7.829, -7.655], [5.882, 0.007, -7.544], [3.902, 3.932, -6.263], [3.892, -0.01, -6.224], [0.005, 3.914, -6.268], [0.04, 0.011, -6.233], [3.921, 5.881, -4.852], [3.921, 1.96, -4.852], [0.0, 5.881, -4.852], [0.0, 1.96, -4.852], [5.881, 1.96, -3.465], [5.881, 5.881, -3.465], [1.96, 1.96, -3.465], [1.96, 5.881, -3.465], [5.881, 3.921, -2.079], [5.881, 0.0, -2.079], [1.96, 3.921, -2.079], [1.96, 0.0, -2.079], [0.0, 0.0, -0.693], [0.0, 3.921, -0.693], [3.921, 0.0, -0.693], [3.921, 3.921, -0.693], [0.0, 1.96, 0.693], [0.0, 5.881, 0.693], [3.921, 1.96, 0.693], [3.921, 5.881, 0.693], [1.96, 5.881, 2.079], [1.96, 1.96, 2.079], [5.881, 5.881, 2.079], [5.881, 1.96, 2.079], [1.96, 0.0, 3.465], [1.96, 3.921, 3.465], [5.881, 0.0, 3.465], [5.881, 3.921, 3.465], [3.921, 3.921, 4.852], [3.921, 0.0, 4.852], [7.841, 3.921, 4.852], [7.841, 0.0, 4.852], [3.915, 5.882, 6.228], [3.917, 1.956, 6.246], [7.846, 5.883, 6.205], [7.843, 1.955, 6.298], [1.942, 5.885, 7.602], [5.896, 5.887, 7.577], [2.0, 1.944, 7.695], [5.84, 1.942, 7.683], [2.026, 3.951, 9.012], [5.808, 3.957, 8.985], [2.033, 7.793, 9.052], [5.808, 7.789, 9.03], [-0.023, 3.982, 10.284], [7.828, -0.075, 10.323], [3.937, 4.673, 10.369], [3.94, 7.041, 10.43], [7.814, 5.869, 11.92], [-0.011, 1.96, 11.713], [5.778, 3.823, 12.352], [2.015, 3.889, 12.246], [5.835, 7.87, 12.465], [2.034, 0.096, 12.342], [3.868, 5.876, 12.825], [3.893, 1.996, 12.978], [0.722, 6.575, 14.535], [7.479, 1.695, 14.35], [4.041, 7.864, 14.747], [2.374, 3.285, 14.864], [5.649, 5.143, 14.794], [3.16, 5.639, 16.082], [6.476, 7.412, 16.166], [7.894, 4.115, 16.049], [1.68, 0.925, 16.103], [4.946, 2.545, 15.792], [4.023, 8.086, 17.694], [0.9, 6.388, 17.816], [5.561, 4.926, 17.798], [2.456, 3.315, 17.827], [7.155, 1.877, 17.782], [1.692, 0.968, 19.364], [6.396, 7.277, 19.428], [3.269, 5.714, 19.375], [7.936, 4.113, 19.406], [4.798, 2.55, 19.282], [4.138, 7.898, 21.051], [0.858, 6.458, 21.033], [5.672, 4.985, 21.04], [2.445, 3.408, 20.967], [7.061, 1.775, 21.012]]}, "structure_relaxed_in_r2scan": {"lattice_angstrom": [[7.841, 0.0, 0.0], [0.0, 7.841, 0.0], [0.201, -0.467, 39.255]], "species": ["Sc", "Sc", "Sc", "Sc", "Sc", "Au", "Au", "Au", "Au", "Au", "Si", "Si", "Sc", "Sc", "Si", "Si", "Sc", "Sc", "Sc", "Sc", "Ge", "Ge", "Ge", "Ge", "Si", "Si", "Si", "Si", "Ge", "Ge", "Ge", "Ge", "Si", "Si", "Si", "Si", "Ge", "Ge", "Ge", "Ge", "Si", "Si", "Si", "Si", "Ge", "Ge", "Ge", "Ge", "Si", "Si", "Si", "Si", "Ge", "Ge", "Ge", "Ge", "Si", "Si", "Si", "Si", "Ge", "Ge", "Ge", "Ge", "Si", "Si", "Si", "Si", "Ge", "Ge", "Ge", "Ge", "Si", "Si", "Si", "Si", "Ge", "Ge", "Ge", "Ge", "Si", "Si", "Si", "Si", "Ge", "Ge", "Sc", "Sc", "Sc", "Sc", "Ge", "Ge", "Au", "Au", "Au", "Au", "Au", "Sc", "Sc", "Sc", "Sc", "Sc", "Au", "Au", "Au", "Au", "Au", "Sc", "Sc", "Sc", "Sc", "Sc", "Au", "Au", "Au", "Au", "Au"], "cartesian_positions_angstrom": [[4.546, 2.916, -16.705], [1.374, 1.491, -16.721], [3.048, 6.094, -16.601], [0.004, 4.634, -16.531], [6.187, 7.671, -16.328], [5.267, 5.044, -15.239], [3.448, 0.749, -15.161], [0.912, 6.954, -15.159], [7.007, 2.417, -15.159], [2.375, 4.668, -14.105], [1.593, 2.318, -13.96], [5.144, 7.328, -13.755], [4.624, 2.513, -13.345], [7.344, 5.299, -13.294], [4.422, 5.273, -12.709], [7.357, 2.448, -12.613], [2.567, 7.505, -12.547], [1.852, 3.729, -11.458], [5.953, 7.839, -11.29], [5.918, 3.931, -10.816], [0.131, 5.935, -10.715], [3.901, 1.868, -10.68], [3.902, 6.028, -10.404], [0.017, 1.686, -10.335], [2.05, 1.913, -9.072], [1.908, 5.885, -9.084], [5.954, 5.969, -8.999], [5.824, 1.902, -8.992], [1.961, 3.907, -7.684], [5.869, 3.943, -7.64], [1.969, 7.82, -7.652], [5.885, 0.008, -7.539], [3.896, 3.93, -6.261], [3.892, -0.009, -6.221], [0.016, 3.912, -6.268], [0.038, 0.01, -6.223], [3.921, 5.881, -4.852], [3.921, 1.96, -4.852], [0.0, 5.881, -4.852], [0.0, 1.96, -4.852], [5.881, 1.96, -3.465], [5.881, 5.881, -3.465], [1.96, 1.96, -3.465], [1.96, 5.881, -3.465], [5.881, 3.921, -2.079], [5.881, 0.0, -2.079], [1.96, 3.921, -2.079], [1.96, 0.0, -2.079], [0.0, 0.0, -0.693], [0.0, 3.921, -0.693], [3.921, 0.0, -0.693], [3.921, 3.921, -0.693], [0.0, 1.96, 0.693], [0.0, 5.881, 0.693], [3.921, 1.96, 0.693], [3.921, 5.881, 0.693], [1.96, 5.881, 2.079], [1.96, 1.96, 2.079], [5.881, 5.881, 2.079], [5.881, 1.96, 2.079], [1.96, 0.0, 3.465], [1.96, 3.921, 3.465], [5.881, 0.0, 3.465], [5.881, 3.921, 3.465], [3.921, 3.921, 4.852], [3.921, 0.0, 4.852], [7.841, 3.921, 4.852], [7.841, 0.0, 4.852], [3.918, 5.883, 6.236], [3.921, 1.954, 6.244], [7.851, 5.884, 6.208], [7.848, 1.951, 6.302], [1.945, 5.879, 7.606], [5.906, 5.886, 7.578], [2.006, 1.933, 7.692], [5.844, 1.934, 7.681], [2.031, 3.941, 9.011], [5.822, 3.952, 8.98], [2.043, 7.784, 9.066], [5.816, 7.783, 9.045], [-0.017, 3.977, 10.29], [7.838, -0.064, 10.335], [3.949, 4.662, 10.357], [3.952, 7.01, 10.445], [7.837, 5.871, 11.974], [-0.001, 1.969, 11.765], [5.813, 3.85, 12.389], [2.032, 3.91, 12.251], [5.855, 7.854, 12.486], [2.041, 0.091, 12.365], [3.875, 5.886, 12.855], [3.91, 1.977, 12.836], [0.677, 6.613, 14.557], [7.47, 1.71, 14.36], [4.012, 7.898, 14.684], [2.377, 3.293, 14.834], [5.632, 5.143, 14.816], [3.12, 5.668, 16.041], [6.439, 7.447, 16.16], [7.892, 4.132, 16.025], [1.643, 0.941, 16.093], [4.929, 2.558, 15.774], [3.998, 8.139, 17.623], [0.879, 6.384, 17.801], [5.575, 4.997, 17.826], [2.457, 3.309, 17.825], [7.152, 1.893, 17.813], [1.693, 0.977, 19.361], [6.383, 7.29, 19.449], [3.268, 5.736, 19.351], [7.929, 4.124, 19.392], [4.783, 2.559, 19.276], [4.155, 7.848, 21.109], [0.89, 6.442, 20.993], [5.685, 4.952, 21.044], [2.418, 3.408, 20.912], [7.073, 1.786, 21.009]]}}], "notes_on_the_results": {"notes": ["in its cell the two crystals have mixed, so the interface isn't abrupt: the barrier there is that of the mixed layer found, and not of the contact's own crystal and face, and the interface energy includes the heat of that reaction, as far as this thin cell and short search let it go", "the search could add or remove atoms at the chemical potentials given, as if from a reservoir, and the interface energy includes what that gained; had the two crystals been their only source, with pure elements left over, the same cells would give 0.85 J/m², or less if those elements reacted in turn"]}, "run_times": ["structure search with the learned potential PET-MAD, 2 runs (117 to 175 atoms): 521 to 971 s each on 16 vCPUs (AMD EPYC).", "r²SCAN relaxation in our DFT code (117 atoms): 174 s on 16 vCPUs (Intel Xeon).", "r²SCAN single point in our DFT code (117 atoms): 1,138 s on 16 vCPUs (Intel Xeon)."]}